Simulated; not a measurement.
{"formula": "Ba8Bi4O17", "space_group": "Cm", "property": "infrared spectrum", "method": {"name": "r²SCAN, from the harmonic vibrations at Γ and the Born charges", "program": "dft", "known_error": "In our tests of r²SCAN on 200 measured infrared and Raman lines of 41 crystals, half of the frequencies were within 1.6% and nine in ten within 7%, soft ones worst, but no intensity was compared with a measurement."}, "notes": ["By symmetry, the optical modes are 50A′ + 34A″, seen in both Raman and infrared spectra.", "Only a few kinds of bond are examined in naming a mode's motion, so it may also stretch others.", "The lines are at their harmonic, transverse frequencies, and a negative one is imaginary. Stability away from Γ wasn't calculated. Intensities are areas, averaged over directions and for a mole of the formula as it's written. A relative one has the largest as 100. Brackets give the direction of the field that is absorbed. Only the main shares of the kinetic energy are given.", "r²SCAN can greatly overstate the polar distortion of a salt of Pb or Bi, and the frequencies and the static permittivity may then be well off.", "The values leave out spin–orbit coupling.", "The remaining notes are on the crystal's structure and ground state.", "The gap in r²SCAN is typically 20 to 30% too narrow, by our tests."], "caution": "Some of these results are doubtful; see the notes after them.", "values": {"infrared_active_lines": 84, "strongest_line_cm-1": null, "as_calculated_for_the_unstable_structure": {"strongest_line_cm-1": 250, "its_intensity_km_per_mol": 2528, "total_intensity_km_per_mol": 23363, "highest_polar_longitudinal_frequency_cm-1": 628, "lines": [{"frequency_cm-1": -63, "symmetry": "A″ (∥ b)", "relative_intensity": 1, "raman_active": true, "kinetic_energy": "O 87%"}, {"frequency_cm-1": 25, "symmetry": "A″ (∥ b)", "relative_intensity": 0, "raman_active": true, "kinetic_energy": "Ba 65%, O 33%"}, {"frequency_cm-1": 40, "symmetry": "A′ (⊥ b)", "relative_intensity": 7, "raman_active": true, "kinetic_energy": "Ba 64%, O 24%"}, {"frequency_cm-1": 52, "symmetry": "A′ (⊥ b)", "relative_intensity": 5, "raman_active": true, "kinetic_energy": "Ba 71%, Bi 20%"}, {"frequency_cm-1": 53, "symmetry": "A″ (∥ b)", "relative_intensity": 0, "raman_active": true, "kinetic_energy": "Ba 86%"}, {"frequency_cm-1": 59, "symmetry": "A′ (⊥ b)", "relative_intensity": 1, "raman_active": true, "kinetic_energy": "Ba 79%"}, {"frequency_cm-1": 60, "symmetry": "A″ (∥ b)", "relative_intensity": 3, "raman_active": true, "kinetic_energy": "Ba 70%, O 24%"}, {"frequency_cm-1": 62, "symmetry": "A″ (∥ b)", "relative_intensity": 0, "raman_active": true, "kinetic_energy": "Ba 73%"}, {"frequency_cm-1": 62, "symmetry": "A′ (⊥ b)", "relative_intensity": 2, "raman_active": true, "kinetic_energy": "Ba 63%, Bi 23%"}, {"frequency_cm-1": 67, "symmetry": "A″ (∥ b)", "relative_intensity": 1, "raman_active": true, "kinetic_energy": "Ba 81%"}, {"frequency_cm-1": 71, "symmetry": "A″ (∥ b)", "relative_intensity": 2, "raman_active": true, "kinetic_energy": "Ba 42%, O 41%, Bi 17%"}, {"frequency_cm-1": 73, "symmetry": "A′ (⊥ b)", "relative_intensity": 1, "raman_active": true, "kinetic_energy": "Ba 56%, Bi 32%"}, {"frequency_cm-1": 76, "symmetry": "A′ (⊥ b)", "relative_intensity": 6, "raman_active": true, "kinetic_energy": "Ba 47%, Bi 35%, O 18%"}, {"frequency_cm-1": 79, "symmetry": "A′ (⊥ b)", "relative_intensity": 0, "raman_active": true, "kinetic_energy": "Bi 47%, Ba 45%"}, {"frequency_cm-1": 79, "symmetry": "A″ (∥ b)", "relative_intensity": 7, "raman_active": true, "kinetic_energy": "Ba 76%, O 19%"}, {"frequency_cm-1": 82, "symmetry": "A′ (⊥ b)", "relative_intensity": 4, "raman_active": true, "kinetic_energy": "Bi 41%, Ba 34%, O 25%"}, {"frequency_cm-1": 83, "symmetry": "A″ (∥ b)", "relative_intensity": 3, "raman_active": true, "kinetic_energy": "Ba 78%"}, {"frequency_cm-1": 87, "symmetry": "A″ (∥ b)", "relative_intensity": 1, "raman_active": true, "kinetic_energy": "Ba 70%, Bi 19%"}, {"frequency_cm-1": 92, "symmetry": "A′ (⊥ b)", "relative_intensity": 5, "raman_active": true, "kinetic_energy": "Ba 69%, Bi 22%"}, {"frequency_cm-1": 94, "symmetry": "A″ (∥ b)", "relative_intensity": 2, "raman_active": true, "kinetic_energy": "Ba 42%, Bi 36%, O 22%"}, {"frequency_cm-1": 94, "symmetry": "A′ (⊥ b)", "relative_intensity": 8, "raman_active": true, "kinetic_energy": "Ba 53%, Bi 33%"}, {"frequency_cm-1": 99, "symmetry": "A′ (⊥ b)", "relative_intensity": 6, "raman_active": true, "kinetic_energy": "Ba 55%, Bi 32%"}, {"frequency_cm-1": 100, "symmetry": "A″ (∥ b)", "relative_intensity": 0, "raman_active": true, "kinetic_energy": "Ba 58%, O 28%"}, {"frequency_cm-1": 107, "symmetry": "A′ (⊥ b)", "relative_intensity": 0, "raman_active": true, "kinetic_energy": "Ba 56%, Bi 26%, O 18%"}, {"frequency_cm-1": 108, "symmetry": "A″ (∥ b)", "relative_intensity": 2, "raman_active": true, "kinetic_energy": "Ba 76%"}, {"frequency_cm-1": 112, "symmetry": "A″ (∥ b)", "relative_intensity": 8, "raman_active": true, "kinetic_energy": "Ba 61%, O 25%"}, {"frequency_cm-1": 116, "symmetry": "A′ (⊥ b)", "relative_intensity": 2, "raman_active": true, "kinetic_energy": "O 45%, Ba 40%, Bi 16%"}, {"frequency_cm-1": 119, "symmetry": "A″ (∥ b)", "relative_intensity": 5, "raman_active": true, "kinetic_energy": "O 52%, Ba 44%"}, {"frequency_cm-1": 120, "symmetry": "A′ (⊥ b)", "relative_intensity": 13, "raman_active": true, "kinetic_energy": "Ba 48%, Bi 30%, O 22%"}, {"frequency_cm-1": 127, "symmetry": "A′ (⊥ b)", "relative_intensity": 15, "raman_active": true, "kinetic_energy": "Ba 45%, Bi 37%, O 19%"}, {"frequency_cm-1": 128, "symmetry": "A″ (∥ b)", "relative_intensity": 7, "raman_active": true, "kinetic_energy": "O 64%, Ba 24%"}, {"frequency_cm-1": 134, "symmetry": "A′ (⊥ b)", "relative_intensity": 6, "raman_active": true, "kinetic_energy": "Ba 65%, Bi 20%"}, {"frequency_cm-1": 134, "symmetry": "A′ (⊥ b)", "relative_intensity": 2, "raman_active": true, "kinetic_energy": "Ba 41%, Bi 36%, O 23%"}, {"frequency_cm-1": 136, "symmetry": "A″ (∥ b)", "relative_intensity": 2, "raman_active": true, "kinetic_energy": "O 63%, Bi 26%"}, {"frequency_cm-1": 143, "symmetry": "A″ (∥ b)", "relative_intensity": 27, "raman_active": true, "kinetic_energy": "O 60%, Bi 30%"}, {"frequency_cm-1": 143, "symmetry": "A′ (⊥ b)", "relative_intensity": 17, "raman_active": true, "kinetic_energy": "Ba 48%, O 27%, Bi 25%"}, {"frequency_cm-1": 144, "symmetry": "A′ (⊥ b)", "relative_intensity": 10, "raman_active": true, "kinetic_energy": "Ba 61%, O 22%, Bi 17%"}, {"frequency_cm-1": 152, "symmetry": "A′ (⊥ b)", "relative_intensity": 3, "raman_active": true, "kinetic_energy": "Ba 77%"}, {"frequency_cm-1": 155, "symmetry": "A′ (⊥ b)", "relative_intensity": 2, "raman_active": true, "kinetic_energy": "O 56%, Ba 27%, Bi 17%"}, {"frequency_cm-1": 166, "symmetry": "A′ (⊥ b)", "relative_intensity": 2, "raman_active": true, "kinetic_energy": "O 91%"}, {"frequency_cm-1": 166, "symmetry": "A″ (∥ b)", "relative_intensity": 4, "raman_active": true, "kinetic_energy": "O 41%, Ba 38%, Bi 21%"}, {"frequency_cm-1": 173, "symmetry": "A″ (∥ b)", "relative_intensity": 0, "raman_active": true, "kinetic_energy": "O 80%"}, {"frequency_cm-1": 181, "symmetry": "A′ (⊥ b)", "relative_intensity": 0, "raman_active": true, "kinetic_energy": "O 87%"}, {"frequency_cm-1": 186, "symmetry": "A″ (∥ b)", "relative_intensity": 13, "raman_active": true, "kinetic_energy": "O 80%"}, {"frequency_cm-1": 198, "symmetry": "A′ (⊥ b)", "relative_intensity": 2, "raman_active": true, "kinetic_energy": "O 87%"}, {"frequency_cm-1": 209, "symmetry": "A″ (∥ b)", "relative_intensity": 0, "raman_active": true, "kinetic_energy": "O 95%"}, {"frequency_cm-1": 216, "symmetry": "A′ (⊥ b)", "relative_intensity": 7, "raman_active": true, "kinetic_energy": "O 85%"}, {"frequency_cm-1": 221, "symmetry": "A′ (⊥ b)", "relative_intensity": 6, "raman_active": true, "kinetic_energy": "O 89%"}, {"frequency_cm-1": 227, "symmetry": "A′ (⊥ b)", "relative_intensity": 16, "raman_active": true, "kinetic_energy": "O 81%, Bi 15%"}, {"frequency_cm-1": 238, "symmetry": "A″ (∥ b)", "relative_intensity": 84, "raman_active": true, "kinetic_energy": "O 73%, Bi 26%"}, {"frequency_cm-1": 245, "symmetry": "A″ (∥ b)", "relative_intensity": 12, "raman_active": true, "kinetic_energy": "O 93%"}, {"frequency_cm-1": 247, "symmetry": "A′ (⊥ b)", "relative_intensity": 70, "raman_active": true, "kinetic_energy": "O 79%, Bi 20%"}, {"frequency_cm-1": 250, "symmetry": "A′ (⊥ b)", "relative_intensity": 100, "raman_active": true, "kinetic_energy": "O 74%, Bi 24%"}, {"frequency_cm-1": 261, "symmetry": "A″ (∥ b)", "relative_intensity": 6, "raman_active": true, "kinetic_energy": "O 84%"}, {"frequency_cm-1": 262, "symmetry": "A′ (⊥ b)", "relative_intensity": 22, "raman_active": true, "kinetic_energy": "O 73%, Bi 23%"}, {"frequency_cm-1": 267, "symmetry": "A′ (⊥ b)", "relative_intensity": 20, "raman_active": true, "kinetic_energy": "O 83%"}, {"frequency_cm-1": 277, "symmetry": "A″ (∥ b)", "relative_intensity": 5, "raman_active": true, "kinetic_energy": "O 97%"}, {"frequency_cm-1": 281, "symmetry": "A′ (⊥ b)", "relative_intensity": 3, "raman_active": true, "kinetic_energy": "O 87%"}, {"frequency_cm-1": 292, "symmetry": "A″ (∥ b)", "relative_intensity": 0, "raman_active": true, "kinetic_energy": "O 91%"}, {"frequency_cm-1": 298, "symmetry": "A′ (⊥ b)", "relative_intensity": 3, "raman_active": true, "kinetic_energy": "O 90%"}, {"frequency_cm-1": 300, "symmetry": "A″ (∥ b)", "relative_intensity": 0, "raman_active": true, "kinetic_energy": "O 99%"}, {"frequency_cm-1": 325, "symmetry": "A′ (⊥ b)", "relative_intensity": 10, "raman_active": true, "kinetic_energy": "O 97%"}, {"frequency_cm-1": 325, "symmetry": "A″ (∥ b)", "relative_intensity": 0, "raman_active": true, "kinetic_energy": "O 100%"}, {"frequency_cm-1": 352, "symmetry": "A′ (⊥ b)", "relative_intensity": 9, "raman_active": true, "kinetic_energy": "O 99%", "motion": "stretches Bi–O"}, {"frequency_cm-1": 356, "symmetry": "A′ (⊥ b)", "relative_intensity": 11, "raman_active": true, "kinetic_energy": "O 96%"}, {"frequency_cm-1": 356, "symmetry": "A″ (∥ b)", "relative_intensity": 14, "raman_active": true, "kinetic_energy": "O 95%"}, {"frequency_cm-1": 363, "symmetry": "A″ (∥ b)", "relative_intensity": 0, "raman_active": true, "kinetic_energy": "O 91%"}, {"frequency_cm-1": 370, "symmetry": "A′ (⊥ b)", "relative_intensity": 19, "raman_active": true, "kinetic_energy": "O 96%"}, {"frequency_cm-1": 441, "symmetry": "A′ (⊥ b)", "relative_intensity": 11, "raman_active": true, "kinetic_energy": "O 98%", "motion": "stretches Bi–O"}, {"frequency_cm-1": 445, "symmetry": "A″ (∥ b)", "relative_intensity": 55, "raman_active": true, "kinetic_energy": "O 98%", "motion": "stretches Bi–O"}, {"frequency_cm-1": 449, "symmetry": "A′ (⊥ b)", "relative_intensity": 7, "raman_active": true, "kinetic_energy": "O 99%", "motion": "stretches Bi–O"}, {"frequency_cm-1": 460, "symmetry": "A′ (⊥ b)", "relative_intensity": 10, "raman_active": true, "kinetic_energy": "O 99%", "motion": "stretches Bi–O"}, {"frequency_cm-1": 485, "symmetry": "A′ (⊥ b)", "relative_intensity": 35, "raman_active": true, "kinetic_energy": "O 95%", "motion": "stretches Bi–O"}, {"frequency_cm-1": 500, "symmetry": "A′ (⊥ b)", "relative_intensity": 37, "raman_active": true, "kinetic_energy": "O 97%", "motion": "stretches Bi–O"}, {"frequency_cm-1": 510, "symmetry": "A′ (⊥ b)", "relative_intensity": 29, "raman_active": true, "kinetic_energy": "O 97%", "motion": "stretches Bi–O"}, {"frequency_cm-1": 523, "symmetry": "A′ (⊥ b)", "relative_intensity": 22, "raman_active": true, "kinetic_energy": "O 97%", "motion": "stretches Bi–O"}, {"frequency_cm-1": 531, "symmetry": "A′ (⊥ b)", "relative_intensity": 11, "raman_active": true, "kinetic_energy": "O 95%", "motion": "stretches Bi–O"}, {"frequency_cm-1": 540, "symmetry": "A″ (∥ b)", "relative_intensity": 21, "raman_active": true, "kinetic_energy": "O 92%", "motion": "stretches Bi–O"}, {"frequency_cm-1": 551, "symmetry": "A′ (⊥ b)", "relative_intensity": 2, "raman_active": true, "kinetic_energy": "O 97%", "motion": "stretches Bi–O"}, {"frequency_cm-1": 574, "symmetry": "A″ (∥ b)", "relative_intensity": 37, "raman_active": true, "kinetic_energy": "O 93%", "motion": "stretches Bi–O"}, {"frequency_cm-1": 578, "symmetry": "A′ (⊥ b)", "relative_intensity": 11, "raman_active": true, "kinetic_energy": "O 98%", "motion": "stretches Bi–O"}, {"frequency_cm-1": 592, "symmetry": "A′ (⊥ b)", "relative_intensity": 0, "raman_active": true, "kinetic_energy": "O 97%", "motion": "stretches Bi–O"}, {"frequency_cm-1": 595, "symmetry": "A′ (⊥ b)", "relative_intensity": 1, "raman_active": true, "kinetic_energy": "O 98%", "motion": "stretches Bi–O"}, {"frequency_cm-1": 625, "symmetry": "A′ (⊥ b)", "relative_intensity": 3, "raman_active": true, "kinetic_energy": "O 99%", "motion": "stretches Bi–O"}]}}, "structure": {"cell": {"a": 19.806, "b": 8.801, "c": 6.284, "beta": 107.25}, "sites": [["Ba", "2a", 0, 0, 0], ["Ba", "2a", 0.3643, 0, 0.3025], ["Ba", "4b", 0.0205, 0.2381, 0.5123], ["Ba", "4b", 0.1906, 0.2364, 0.1719], ["Ba", "4b", 0.3287, 0.2563, 0.7841], ["Bi", "2a", 0.1789, 0, 0.654], ["Bi", "2a", 0.514, 0, 0.0137], ["Bi", "2a", 0.6747, 0, 0.6546], ["Bi", "2a", 0.8414, 0, 0.3322], ["O", "2a", 0.0905, 0, 0.7785], ["O", "2a", 0.1115, 0, 0.3263], ["O", "2a", 0.25, 0, 0.9777], ["O", "2a", 0.2663, 0, 0.5262], ["O", "2a", 0.459, 0, 0.6763], ["O", "2a", 0.5704, 0, 0.3655], ["O", "2a", 0.6081, 0, 0.94], ["O", "2a", 0.7398, 0, 0.4317], ["O", "2a", 0.7791, 0, 0.9841], ["O", "2a", 0.8899, 0, 0.6787], ["O", "2a", 0.9431, 0, 0.3055], ["O", "4b", 0.1758, 0.2428, 0.6555], ["O", "4b", 0.331, 0.2674, 0.3357], ["O", "4b", 0.4657, 0.1975, 0.0676]], "relaxed_in": "r²SCAN", "starting_structure": "a calculated one from the Alexandria database"}, "ground_state": {"method": "r²SCAN", "program": "dft", "energy_above_hull_meV_per_atom": 10, "magnetic_order": "none"}, "notes_on_the_results": {"notes": ["The second strongest line, at 238 cm⁻¹, is 84% as strong as the strongest, so a small error could make them change places. No line or strength counts as a value, since the structure is unstable.", "The Born charges, as means over directions and each element's atoms, are 2.77 for Ba, 4.76 for Bi and −2.42 for O. A line's dipole needn't follow from the mean Born charges, since their principal values run from 2.14 to 3.44 for Ba, from 3.40 to 6.22 for Bi and from −4.68 to −1.49 for O.", "An imaginary frequency means that in r²SCAN the crystal would distort along that vibration. Moving the atoms along the vibration at 63i cm⁻¹ would lower the space group to P1."]}, "run_times": {"this_property": ["r²SCAN DFPT Γ-point phonons, permittivity and Born charges with their ground state (29 atoms, 48 k-points, further k-points of its own for the field's response): 10 min on 16 vCPUs (Intel Xeon)."]}}